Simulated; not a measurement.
{"formula": "NbVCo2Ge2", "space_group": "Pm", "property": "orbital make-up of the electronic states", "method": {"name": "r²SCAN, with Löwdin's projections of the states", "program": "our DFT code", "known_error": "In our tests on 61 crystals, our DFT code and VASP agreed within 0.05 eV on a centre and 1 point on a share nine times in ten, but another choice of orbitals often changes a share by 10 to 60% of itself, and typically moves a centre by 0.1 eV, or by 0.3 for an early metal's d and 0.7 for a metal's p."}, "notes": ["Our DFT code projects the states on free atoms' orbitals, made orthogonal by Löwdin's method, and our own script averages over energy, so counts and shares are approximate.", "A shell's centre is the mean energy of the middle 80% of its filled states, over all its element's atoms, and its marks are the means around their 10% and 90% points. Its count includes its share of the bonds, so a formally empty shell has one too.", "Energies are from the valence-band top, and states are counted down to −12 eV, or −17 for Nb 4d, V 3d, Ge 4s and Ge 4p. A shell may have gaps between its marks, so its centre is a mean and needn't be a level. Weight in a distant band can pull a mark far out, and the centre too.", "The shares of the highest filled and the lowest empty state are means over any states that are degenerate with them. Those within 0.3 eV can differ, since a flatter band nearby can outweigh that state.", "The rest of the states lies in shells that aren't named, such as most elements' outer s, or in no orbital, as between the atoms. Most metals' empty p shells aren't projected on, so their neighbours' counts and shares take in part of that weight.", "The remaining notes are on the crystal's structure and ground state.", "r²SCAN puts the magnetic metals Cr, Fe and Co too low in energy beside many of their compounds, so one that has been made can seem unstable, most of all where that element is among its competing phases.", "In an intermetallic compound, boride, carbide or silicide of a transition metal, the gap in r²SCAN can be too wide as well as too narrow."], "structure": {"cell": {"a": 7.884, "b": 3.943, "c": 11.825, "beta": 109.45}, "sites": [["Nb", "1a", 0, 0, 0], ["Nb", "1a", 0.2496, 0, 0.4972], ["Nb", "1a", 0.5022, 0, 0.0009], ["Nb", "1b", 0.1238, 0.5, 0.747], ["V", "1a", 0.7498, 0, 0.4989], ["V", "1b", 0.3763, 0.5, 0.251], ["V", "1b", 0.6264, 0.5, 0.7488], ["V", "1b", 0.8759, 0.5, 0.2503], ["Co", "1a", 0.0541, 0, 0.6192], ["Co", "1a", 0.3168, 0, 0.1299], ["Co", "1a", 0.5677, 0, 0.6243], ["Co", "1a", 0.8153, 0, 0.131], ["Co", "1b", 0.1865, 0.5, 0.3692], ["Co", "1b", 0.4427, 0.5, 0.8715], ["Co", "1b", 0.6865, 0.5, 0.3745], ["Co", "1b", 0.9309, 0.5, 0.872], ["Ge", "1a", 0.1257, 0, 0.2491], ["Ge", "1a", 0.3805, 0, 0.7473], ["Ge", "1a", 0.6276, 0, 0.2546], ["Ge", "1a", 0.8692, 0, 0.7465], ["Ge", "1b", 0.2523, 0.5, 0.0024], ["Ge", "1b", 0.5058, 0.5, 0.4993], ["Ge", "1b", 0.7518, 0.5, 0.0024], ["Ge", "1b", 0.9924, 0.5, 0.4937]], "relaxed_in": "r²SCAN", "starting_structure": "a calculated one from the Open Quantum Materials Database"}, "values": {"filled_shells": {"Nb 4d": {"electrons_per_atom": 4.2, "centre_eV": -2.28, "lower_mark_eV": -5.8, "upper_mark_eV": -0.5}, "V 3d": {"electrons_per_atom": 3.9, "centre_eV": -1.51, "lower_mark_eV": -3.9, "upper_mark_eV": -0.4}, "Co 3d": {"electrons_per_atom": 7.9, "centre_eV": -1.76, "lower_mark_eV": -3.4, "upper_mark_eV": -0.6}, "Ge 4s": {"electrons_per_atom": 1.4, "centre_eV": -8.92, "lower_mark_eV": -9.9, "upper_mark_eV": -5.6}, "Ge 4p": {"electrons_per_atom": 3.1, "centre_eV": -2.95, "lower_mark_eV": -4.8, "upper_mark_eV": -0.6}}, "shares_within_0.3_eV_of_the_valence_band_top_percent": {"Co 3d": 48, "Ge 4p": 18, "V 3d": 16, "Nb 4d": 12, "the rest": 5}, "shares_within_0.3_eV_of_the_conduction_band_bottom_percent": {"V 3d": 61, "Nb 4d": 19, "Co 3d": 14, "Ge 4p": 5, "the rest": 1}, "shares_of_the_highest_filled_state_percent": {"Co 3d": 56, "V 3d": 14, "Nb 4d": 14, "Ge 4p": 11, "the rest": 5}, "shares_of_the_lowest_empty_state_percent": {"V 3d": 79, "Nb 4d": 20, "Co 3d": 1, "the rest": 1}}, "ground_state": {"method": "r²SCAN", "program": "our DFT code", "energy_above_hull_meV_per_atom": 15, "magnetic_order": "none"}, "run_times": {"this_property": ["Our DFT code, r²SCAN single point with density of states (24 atoms, 84 k-points, 560-point k-mesh for the density of states): 3.3 min on 16 vCPUs (AMD EPYC)."]}}